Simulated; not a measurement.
{"material": "amorphous Al₆₀Mg₃₄Zr₆ oxide", "nominal_atomic_percent": {"Al": 25.42, "Mg": 14.41, "O": 57.63, "Zr": 2.54}, "how_its_cells_were_made": "The learned potential PET-MAD-S 1.6 cooled 6 melts of about 102 atoms (starting temperature 3200 to 3400 K) at 69 to 74 K/ps, with its pressure corrected to DFT's, to 45% of their starting temperature, and then to 300 K in a few ps. VASP, in r²SCAN+rVV10 without spin, then relaxed each glass's atoms and volume at 0 K. Springs kept the hot anions from pairing. So fast a quench leaves more disorder than a real glass has, and the composition may really crystallise or unmix.", "cell": "Number 6 of 6. One cell's values scatter about the glass's.", "atoms_in_the_cell": {"Al": 26, "Mg": 15, "O": 58, "Zr": 2}, "structure": {"method": "A learned potential's quench, last relaxed in r²SCAN+rVV10 by our DFT code.", "cubic_cell_side_angstrom": 10.368, "positions_angstrom": {"Al": [[7.21, 7.41, 3.02], [7.87, 8.62, 5.8], [0.6, 8.98, 7.22], [3.66, 5.96, 4.9], [3.49, 0.62, 0.48], [2.73, 2.88, 8.19], [8.59, 0.34, 0.54], [0.79, 10.29, 2.16], [0.46, 5.42, 2.01], [4.56, 0.88, 6.17], [2.5, 6.98, 1.17], [2.63, 4.02, 2.91], [8.14, 8.72, 8.74], [4.86, 6.0, 9.61], [2.45, 6.19, 8.49], [10.22, 2.68, 3.84], [3.56, 9.07, 8.48], [5.17, 4.65, 2.24], [4.47, 3.29, 10.31], [9.38, 3.45, 0.05], [4.56, 1.86, 3.24], [9.78, 7.94, 2.28], [6.93, 2.52, 1.45], [1.02, 4.57, 6.21], [0.05, 1.8, 6.9], [3.21, 8.89, 5.63]], "Mg": [[10.05, 5.71, 8.73], [9.97, 9.8, 4.63], [9.31, 6.49, 5.19], [4.09, 9.18, 3.09], [5.72, 7.11, 7.27], [0.21, 8.24, 9.87], [0.86, 0.75, 9.5], [6.31, 5.28, 4.73], [1.5, 7.25, 4.16], [8.29, 4.11, 7.28], [7.19, 10.19, 3.33], [6.03, 0.78, 9.05], [5.41, 8.8, 0.81], [2.07, 1.42, 5.06], [5.36, 4.25, 7.27]], "O": [[1.92, 4.63, 7.74], [9.74, 9.5, 8.52], [6.25, 5.61, 8.44], [3.31, 2.06, 6.67], [6.02, 8.73, 2.74], [9.78, 5.21, 6.59], [3.0, 2.49, 3.74], [4.89, 5.8, 6.08], [0.36, 1.03, 3.46], [9.58, 8.28, 6.04], [3.52, 8.32, 1.44], [8.63, 4.4, 9.11], [5.55, 1.22, 4.62], [9.82, 9.55, 1.11], [7.07, 8.51, 7.36], [6.82, 3.91, 6.02], [3.36, 10.34, 4.7], [7.41, 9.91, 9.85], [8.54, 2.63, 4.2], [1.81, 0.37, 0.86], [5.92, 2.22, 0.01], [8.75, 2.19, 7.08], [3.3, 1.99, 9.72], [10.12, 6.42, 3.4], [7.36, 7.06, 4.97], [0.98, 7.1, 8.46], [3.61, 7.66, 4.41], [2.2, 5.8, 2.45], [0.71, 7.23, 1.09], [0.56, 0.27, 6.21], [8.04, 3.85, 1.15], [8.57, 8.71, 3.41], [1.73, 8.2, 6.07], [4.12, 4.07, 8.72], [4.48, 9.93, 9.73], [1.89, 9.56, 8.58], [4.39, 0.59, 2.0], [5.93, 1.4, 7.21], [3.92, 7.28, 8.23], [3.66, 3.69, 1.48], [7.65, 0.98, 1.86], [7.88, 10.29, 5.23], [8.31, 7.02, 1.58], [8.74, 7.16, 9.35], [3.09, 6.06, 10.16], [5.84, 3.03, 2.71], [1.04, 2.22, 8.25], [0.14, 4.75, 0.39], [4.27, 9.53, 6.9], [0.85, 8.87, 3.22], [5.98, 7.23, 10.3], [5.55, 4.82, 0.47], [0.66, 2.91, 5.54], [4.17, 4.82, 3.71], [1.98, 5.53, 5.15], [6.37, 5.83, 2.85], [0.75, 3.83, 2.88], [9.57, 1.7, 10.33]], "Zr": [[7.51, 5.82, 0.1], [7.34, 1.91, 5.63]]}}, "density": {"method": "The volume that VASP's r²SCAN+rVV10 gave after the learned potential's quench.", "known_error": "It was 4% from the measured density (root mean square) in 45 oxide glasses and dense films.", "g_per_cm3": 3.24}, "thermal_conductivity": {"method": "Calculated by the harmonic theory of Allen and Feldman, in r²SCAN+rVV10 without spin, by our plane-wave PAW DFT code. That relaxed the cell's atoms again at its volume, to 0.003 eV/Å, and found its force constants by perturbation theory, at 500 eV and Γ. They were interpolated to 4×4×4 wavevectors, with the long-ranged forces of the Born charges. A mode's diffusivity sums its couplings to the others by the heat flux, and we gave that sum's delta function a Gaussian's standard deviation of 1.4 meV, which is four spacings of the lower half of the modes. The modes have Bose–Einstein statistics, and the structure is frozen at every temperature. Anharmonicity, the long free paths of sound waves, any electrons' heat and a film's interfaces are left out.", "known_error": "It usually reads low, and it failed its check on films. For about 55 bulk oxide glasses at room temperature, it gave a median 0.8 of the measured value, and 0.65 to 1.1 for eight in ten. About a quarter of those were measured as diffusivities, which we multiplied by our own heat capacities. For 19 oxide and nitride films the median was 0.8 too, but that range was 0.5 to 1.6, and it predicted the changes between one laboratory's films no better than assuming none. In–Zn and In–Ga–Zn oxides read 0.45 to 0.75, and no oxide of Hf or Zr could be checked. Other temperatures are nearly unchecked, and the cold values can be much lower still, as Si₃N₄'s was at 100 K.", "at_300_k_w_per_m_k": 1.47, "along_x_y_and_z_at_300_k_w_per_m_k": [1.44, 1.49, 1.48], "by_temperature_w_per_m_k": {"100 K": 0.59, "150 K": 0.919, "200 K": 1.17, "250 K": 1.34, "300 K": 1.47, "400 K": 1.63, "500 K": 1.72, "600 K": 1.78}}, "dielectric_response": {"method": "Perturbation theory in r²SCAN+rVV10 by our DFT code, on a shifted 2×2×2 mesh, with the ions' part from the harmonic modes at Γ. One soft mode can dominate that part in a cell.", "known_error": "These weren't themselves checked against measurements. In 356 oxide cells both constants were a median 2% above those of a method in VASP, whose static constant erred by about 25% against measured oxides. That one was 1.6 to 1.8 times too high for five of nine films with much La or Zr, and only 0.4 to 0.6 of the four highest measured constants, those of Nb₂O₅, SrTa₂O₆, LaLuO₃ and a bismuth borate.", "electronic_dielectric_constant": 2.92, "static_dielectric_constant": 11.3, "mean_born_charges_e": {"Al": 2.71, "Mg": 2.01, "O": -1.89, "Zr": 4.63}}, "run_times": ["r²SCAN+rVV10 relaxation, perturbation theory with a field and Allen–Feldman sums in our DFT code (101 atoms): 400 s on 16 vCPUs (AMD EPYC)."]}